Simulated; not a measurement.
{"formula": "LiNbBr6", "space_group": "R-3", "property": "effective masses", "method": {"name": "r²SCAN+rVV10 without spin–orbit coupling or phonons, as the bare bands' conductivity masses, averaged over each edge's carriers at 300 K", "program": "The DFT code and BoltzTraP2 26.3.1", "known_error": "In our tests against HSE06 with spin–orbit coupling, r²SCAN's mean masses were 8% off for the electrons of 12 semiconductors and 13% off for the holes of nine, which were mostly too light."}, "notes": ["A carrier's mass is the harmonic mean over directions.", "The distance to the next band is the least at one k-point, among the states within 0.1 eV of the edge.", "Coordinates of k are in the reciprocal axes of the conventional cell.", "The remaining notes are on the crystal's structure and ground state.", "The gap of a halide in r²SCAN+rVV10 is typically 25 to 35% too narrow, by our tests."], "structure": {"cell": {"a": 6.512, "c": 17.845}, "sites": [["Li", "3a", 0, 0, 0], ["Nb", "3b", 0, 0, 0.5], ["Br", "18f", -0.0051, 0.3155, 0.581]], "relaxed_in": "r²SCAN+rVV10", "starting_structure": "a calculated one from the Alexandria database"}, "values": {"electron_mass_mₑ": 1.6, "electron_masses_by_direction_mₑ": {"in the ab plane": 1.3, "along c": 3.2}, "electron_density_of_states_mass_mₑ": 3.2, "effective_density_of_conduction_states_at_300_K_per_cm3": 1.4e+20, "conduction_bottom_at": "zone-boundary point k = (0.5, 0, 0.5)", "distance_to_the_next_conduction_band_eV": 0.15, "hole_mass_mₑ": 1.1, "hole_masses_by_direction_mₑ": {"in the ab plane": 2.8, "along c": 0.49}, "hole_density_of_states_mass_mₑ": 2.1, "effective_density_of_valence_states_at_300_K_per_cm3": 7.5e+19, "valence_top_at": "Γ", "distance_to_the_next_valence_band_eV": 0.03}, "ground_state": {"method": "r²SCAN+rVV10", "program": "dft", "energy_above_hull_meV_per_atom": 35, "magnetic_order": "none"}, "run_times": {"this_property": ["r²SCAN+rVV10 single point with band energies, 2 runs (8 atoms, 50 k-points): 7 s (bands at 6 k-points) and 12 s (bands at 56 k-points) on 4 vCPUs (Intel Xeon).", "r²SCAN+rVV10 single point with band energies, 4 runs (8 atoms, 50 k-points): from 7 s (bands at 268 k-points) to 17 s (bands at 320 k-points) on 16 vCPUs (Intel Xeon), summing to 42 s.", "BoltzTraP2, band interpolation and Boltzmann transport (8 atoms, 8 bands, 581 irreducible k-points): 34 s on 4 vCPUs (AMD EPYC).", "Together these used 15 vCPU-minutes."]}}